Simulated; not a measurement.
{"formula": "Fe12O13", "space_group": "P1", "property": "band gap", "method": {"name": "HSE06, without phonons or spin–orbit coupling", "program": "dft", "known_error": "In our tests on 44 magnetic insulators of 3d metals, HSE06 missed the measured gap, mostly an edge of absorption, by 0.7 eV on average, and was usually too wide."}, "notes": ["Those differ slightly, which adds to the error of any difference between the runs, and can by itself fail a check.", "The remaining notes are on the crystal's structure and ground state.", "r²SCAN+U can choose the wrong magnetic order, or give one to a crystal that really has none.", "With a U, an order of the d orbitals can distort a crystal far more than it really does."], "caution": "The crystal's structure or ground state is in some doubt; see the notes after the results.", "structure": {"cell": {"a": 6.776, "b": 6.827, "c": 6.834, "alpha": 107.2, "beta": 107.36, "gamma": 107.53}, "sites": [["Fe", "1a", 0, 0, 0], ["Fe", "1a", 0.0563, 0.6989, 0.2252], ["Fe", "1a", 0.1455, 0.3839, 0.4502], ["Fe", "1a", 0.2279, 0.0791, 0.6751], ["Fe", "1a", 0.3179, 0.7745, 0.9189], ["Fe", "1a", 0.3955, 0.4783, 0.1472], ["Fe", "1a", 0.4749, 0.164, 0.3726], ["Fe", "1a", 0.5412, 0.8455, 0.5858], ["Fe", "1a", 0.6141, 0.5452, 0.8328], ["Fe", "1a", 0.6907, 0.2227, 0.0649], ["Fe", "1a", 0.847, 0.6369, 0.5278], ["Fe", "1a", 0.9263, 0.3083, 0.7537], ["O", "1a", 0.0454, 0.3387, 0.0867], ["O", "1a", 0.1361, 0.0648, 0.3274], ["O", "1a", 0.1979, 0.7221, 0.5755], ["O", "1a", 0.2834, 0.4331, 0.801], ["O", "1a", 0.343, 0.1141, 0.0407], ["O", "1a", 0.3943, 0.8178, 0.2581], ["O", "1a", 0.4953, 0.4923, 0.4793], ["O", "1a", 0.5582, 0.188, 0.6964], ["O", "1a", 0.6636, 0.9051, 0.9264], ["O", "1a", 0.725, 0.5464, 0.1689], ["O", "1a", 0.8016, 0.2975, 0.4363], ["O", "1a", 0.9145, 0.9682, 0.674], ["O", "1a", 0.9534, 0.671, 0.8847]], "relaxed_in": "r²SCAN+U (U = 2.5 eV on Fe)", "starting_structure": "a calculated one from the Materials Project"}, "values": {"band_gap_eV": 1.87, "gap_type": null, "least_direct_gap_eV": null, "sizes_of_the_largest_moments_within_atomic_spheres_μB": {"Fe": 3.97}}, "ground_state": {"method": "r²SCAN+U", "program": "dft", "energy_above_hull_meV_per_atom": 31, "band_gap_eV": 1.38, "magnetic_order": "antiferromagnetic"}, "notes_on_the_results": {"notes": ["Whether the gap is direct is left open, since the calculated cell, of 50 atoms, is nearly 26 copies of a smaller one, whose bands it folds together.", "The remaining notes are on the crystal's structure and ground state.", "The crystal's relaxation began in space group R-3 with 25 atoms in the primitive cell, and didn't keep that symmetry.", "The lowest calculated mixture of competing phases rests on the fitted energy of Fe, with which that metal's compounds are usually off by 0.1 eV for each of its atoms, and seldom by over 0.3. Alloys and other metal-rich compounds of Fe are left out in r²SCAN+U, and one of them might lower the mixture."]}, "run_times": {"this_property": ["HSE06 single point with band energies (50 atoms, 16 k-points, bands at 3 k-points, spin-polarised): 4.8 min on 32 vCPUs (AMD EPYC).", "PBEsol+U single point, 2 runs (50 atoms, 8 k-points, spin-polarised): 54 to 72 s each on 4 vCPUs (AMD EPYC).", "PBEsol+U search for the lowest filling of the orbitals (50 atoms, 8 k-points, spin-polarised, light settings): 3.2 min on 16 vCPUs (AMD EPYC).", "HSE06 single point with band energies (50 atoms, 16 k-points, bands at 3 k-points, spin-polarised): 54 min on 32 vCPUs (AMD EPYC).", "Together these used 32 vCPU-hours."]}}